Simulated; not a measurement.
{"formula": "Sn2O(CN2)", "space_group": "Pccn", "property": "point defect", "of": {"defect": "interstitial O"}, "method": {"name": "r²SCAN supercell at one k-point, searched from several starting structures in PBEsol, relaxed in VASP, given its energies by single points in our DFT code, corrected for its size, and set against HSE06's band edges", "program": "VASP 6.6.1 for the supercells' structures, with our DFT code for their energies, our DFT code for the band edges and the permittivity, and pydefect 0.10.1 for the correction", "known_error": "This sort of defect wasn't checked systematically, but donors' levels deeper than 0.1 eV were 0.4 eV from measured ones on average, and anion vacancies' 0.6 eV; formation energies were 0.5 eV off for Schottky and Frenkel pairs, nearly all in halides, and a like calculation of neutral oxygen vacancies was 0.8 eV off. All those tests but the oxygen vacancies' had VASP's energies for the supercells, and not our DFT code's. The cells weren't relaxed again in our DFT code, which would usually change the energies only slightly."}, "notes": ["Charges from 0 to −2 were calculated, in a supercell of 96 atoms whose images lie 11.1 Å apart. There, at one mean-value k-point, away from Γ, VASP relaxed nine defect structures with PBEsol, and then, with r²SCAN, the best at each charge that the defect held. A relaxation stops, often at its first step in the second functional, once it is predicted to gain under 4 meV more in the first or 8 meV in the second, and that gain is counted. One that runs out of steps may have up to 50 meV left. The size correction (after Kumagai and Oba) uses a static permittivity of 12 to 69 by axis.", "Only its likeliest places were calculated, so a lower one may have been missed. Only the nearest neighbours are listed, so longer bonds may be left out.", "The remaining notes are on the crystal's structure and ground state.", "The gap in r²SCAN is typically 20 to 30% too narrow, by our tests."], "caution": "Some of these results are doubtful; see the notes after them.", "values": {"host_band_gap_eV": 2.0, "stable_charges": [0, -2], "further_charges_may_be_stable": true, "transition_levels": [{"charges": "0/-2", "above_valence_band_eV": 0.77, "below_conduction_band_eV": 1.23}], "formation_energy_with_fermi_level_at_valence_band_top_eV": {"0": 1.48, "-2": 3.01}, "formation_energy_with_fermi_level_in_mid_gap_eV": 1.01, "growth_for_these_energies": {"chemical_potentials_from_elements_at_0_K_eV": {"O": -2.8}, "in_equilibrium_with": ["the phases into which the crystal would decompose, in its place", "elemental Sn", "solid SnO₂ from the Materials Project"]}}, "structure": {"cell": {"a": 5.46, "b": 13.506, "c": 5.561}, "sites": [["Sn", "8e", 0.0476, 0.1505, 0.4651], ["C", "4a", 0, 0, 0], ["O", "4c", 0.25, 0.25, 0.2504], ["N", "8e", 0.1231, 0.0665, 0.0874]], "relaxed_in": "r²SCAN", "starting_structure": "a calculated one from the Materials Cloud three-dimensional crystals database, as copied in the data set Massive Atomic Diversity"}, "ground_state": {"method": "r²SCAN", "program": "our DFT code", "energy_above_hull_meV_per_atom": 78, "magnetic_order": "none"}, "notes_on_the_results": {"notes": ["Aligned by the mean electrostatic potential, HSE06's valence-band top lies 0.24 eV below r²SCAN's, and its conduction-band bottom 0.19 eV above r²SCAN's, whose gap is 1.56 eV with the supercell's settings. These values leave out spin–orbit coupling, which hardly changes the ground state's gap. Unless it is said below, a deep level stays put while those edges move, so its depth changes by that edge's shift.", "The formation energies and levels are from single points in our DFT code with r²SCAN, at the same k-point, on the structures that VASP relaxed: the perfect cell's and the defect's at charges of 0, −1 and −2, and also as the trapped hole distorts it. The elements' energies are our DFT code's too, as the chemical potentials are. The structures, the spins, the orbitals that decide which states count and the relaxation that follows a capture are VASP's. So are r²SCAN's own gap and band edges above.", "The level (0/−2) takes more than one electron at once (negative U), and there the charge −1 lies 0.32 eV higher with its hole self-trapped (and its self-interaction taken out).", "At a charge of −2, it has 4 Sn at 2.24 to 2.32 Å and 2 O at 2.72 Å. At a charge of 0, it has 2 Sn at 1.91 to 2.18 Å.", "By these energies the crystal can't form from N₂ and O₂ at 1000 K and 1 bar (−1.03 eV for N and −1.10 eV for O), so, of the growths that its competing phases allow, the one that needs the least of those gases is taken, whether or not it is the best. These energies put the crystal 73 meV per atom above its competing phases of other formulas, so it is taken as level with them, which narrows the chemical potentials' range or fixes them. From its element at 0 K, whatever else that would form, it costs 2.80 eV less.", "The following capture's numbers are only for information, and aren't settled, since one of its two states is never stable. At a charge of −1 the defect can capture an electron from the conduction-band bottom, which frees 1.55 eV. The atoms then move, by 3.9 amu^½ Å in mass-weighted distance, and give 0.88 eV to phonons, so the emission peaks at 0.67 eV. Of that relaxation, 0.23 eV is the correction for the cell's size, mostly for the ions' polarisation beyond it. The motion and its forces are only those within the cell. By the forces that set off that motion, the phonons' mean energy is 62 meV, and so the Huang–Rhys factor is 14. That makes the band 0.55 eV wide at half its height in the cold, and 0.60 eV at 300 K. The two states' parabolas cross 0.13 eV up, which is the classical barrier to capture without light. Any error in HSE06's gap passes into these energies. This capture is at the level (−1/−2), 0.44 eV above the valence-band top and 1.55 eV below the conduction-band bottom. That isn't among the levels above, since the state at a charge of −1 misses being stable by 0.32 eV where it comes nearest. In that state the hole traps itself. 38% of its orbital is on one Sn, with 18% on one O nearby. The Sn's 3 bonds to O, of 2.18 to 2.32 Å, shorten by between 0.05 and 0.19 Å, and its bond to N, of 2.46 Å, shortens by 0.19 Å.", "No run was made at a positive charge, since the search stops where PBEsol shows no level of the defect's own for more holes, so such a state isn't ruled out.", "With the Fermi level at the valence-band top, the formation energy is 2.56 eV at a charge of −1. By these runs that charge is never stable.", "With the Fermi level less than 0.49 eV below the conduction-band bottom its energy is below zero, so it would form until it had pushed the Fermi level back. No growth is in equilibrium with so unstable a crystal. Its own atoms' chemical potentials are on average 0.07 eV higher than those that are used, and one element's may be many times that, which would shift the formation energies, but not the levels."]}, "run_times": {"this_property": ["Our DFT code, r²SCAN single point (24 atoms, 24 k-points): 17 s on 4 vCPUs (AMD EPYC).", "Our DFT code, HSE06 single point with band energies (24 atoms, 24 k-points, bands at 3 k-points): 3.6 min on 16 vCPUs (AMD EPYC).", "Our DFT code, r²SCAN single point with band energies (24 atoms, 64 k-points, bands at 4 k-points): 27 s on 4 vCPUs (AMD EPYC).", "Our DFT code, r²SCAN DFPT Γ-point phonons, permittivity and Born charges with their ground state (24 atoms, 40 k-points, further k-points of its own for the field's response): 1.8 min on 16 vCPUs (AMD EPYC).", "Our DFT code, r²SCAN DFPT Γ-point phonons with their ground state (24 atoms, 168 k-points): 3.5 min on 16 vCPUs (AMD EPYC).", "pydefect, finite-size charge corrections, 15 runs: 2 to 7 s each on 4 vCPUs, summing to 61 s.", "Our DFT code, r²SCAN single point, 5 runs (1 k-point): from 84 s (97 atoms, charged cell) to 4.2 min (97 atoms, spin-polarised, charged cell) on 4 vCPUs (Intel Xeon), summing to 10 min.", "Our DFT code, r²SCAN single point with band energies (24 atoms, 64 k-points, bands at 14 k-points): 40 s on 4 vCPUs (Intel Xeon).", "Its runs, timed or not, include those on the perfect crystal, and any on an element, but not those behind its hull of competing phases."]}}